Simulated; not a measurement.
{"material": "amorphous SiO₂/largely crystalline HfO₂ with an oxide layer of 75% Sc and 25% V", "family": "dipole layers between amorphous silica and largely crystalline hafnia", "design": {"dopant": "V", "codopant": "Sc", "share": 75}, "added_cations_1e14_per_cm2": {"Sc": 5.44, "V": 1.81}, "method": "Learned potentials made this structure. NEP89 quenched the two films, and PET-MAD relaxed them, and then, with every mass set to 25 u, melted the middle of the stack at 5000 K, held it at 3200 K for 4.5 ps, cooled it to 1400 K in 9 ps and then to 100 K, and relaxed it. r²SCAN at 500 eV (PAW, Γ point, dipole correction) then relaxed it for up to 12 steps, towards 0.12 eV/Å. Atoms tagged 0 stayed where the potentials put them, and those tagged 2 moved as one body. The undoped stacks' and crystalline oxides' values were calculated beforehand in the DFT code, with the same PAW files. A threshold shift is the vacuum step of a blank, which is the same stack with a layer of HfO₂, less this stack's.", "check_against_measurements": "This method missed its check: for six elements, differences between mean shifts were 0.32 V off, where 0.25 was allowed and predicting no change gives 0.44. That supports a large change's direction, and not its size. The other quantities are unchecked. Measured with Sc alone, in other stacks: −0.05 V for a whole film of its oxide, with fixed charge taken out (Adachi et al., ECS Transactions 11(4), 157, 2007). No measured shift was compared for V.", "limits": "There is no silicon channel, gate metal or fixed charge, and the layer was put at the interface by hand. The potentials have no explicit long-range electrostatics. PET-MAD's energies favour large dipoles more than r²SCAN's do, so it probably exaggerates differences between layers. The slab's free faces can set its gap. The melt's height is fixed by an assumed volume for each oxide, which the added thickness mostly repeats.", "note": "This is one small glass. Its step scatters from glass to glass by 0.6 to 1.2 V, depending on the layer, so only the mean of many is a prediction. A state's shares are as the DFT code divides it among the atoms, and another division would give other shares.", "zero_of_the_shifts": "The blank only adds HfO₂ to HfO₂, which should shift nothing, yet its vacuum step lies 0.26 ± 0.05 V from that of the stack with no layer, for an unknown cause. So the zero of these shifts is unsure by about that much, and those from the blank were mostly more negative than the measured ones. This layer's mean shift is negative from the blank and positive from the stack with no layer, so the calculation doesn't show which way it moves a threshold.", "threshold_shift_of_all_cells_V": {"mean": -0.195, "standard_error": 0.083, "cells": 126, "mean_from_the_stack_with_no_layer": 0.074}, "r2SCAN": {"vacuum_step_hafnia_less_silica_eV": -1.656, "slab_gap_eV": 2.576, "highest_filled_state_shares": {"O": 0.95, "Si": 0.01, "Hf": 0.02, "Sc": 0.01, "V": 0.01}, "lowest_empty_state_shares": {"O": 0.28, "Si": 0.0, "Hf": 0.03, "Sc": 0.02, "V": 0.67}, "threshold_shift_V": 0.136, "largest_force_left_eV_per_angstrom": 0.052, "dopants": {"Sc": {"effective_coordination_number": 5.36, "oxygen_bond_angstrom": 2.092, "share_of_its_oxygens_on_Si": 0.12, "share_of_its_oxygens_on_Hf": 0.81}, "V": {"effective_coordination_number": 3.72, "oxygen_bond_angstrom": 1.704, "share_of_its_oxygens_on_Si": 0.12, "share_of_its_oxygens_on_Hf": 0.75}}, "Si_O_Si_bridges": 44, "oxygens_on_one_Si": 8, "O_O_bonds": 0}, "structure_from_the_learned_potentials": {"cell_angstrom": [10.5, 10.5, 29.0], "elements": "O Si O Si O O O Si O O Si Si O O Si Si O Si O Si O O O O O O Si O O Si Si O Si O O O O O O O O O Si O Si Si Si Si O O O O O O O O Si Si O O O O Si Si O O Si O O O O Si O O Hf O Hf O O O O O O O Hf Hf O Hf O O O O O O O O O O O Hf O Hf O O O Hf Hf O Hf O Hf O O O O Hf O O O O O Hf Hf Hf O Hf O Hf O O O O O Hf Hf O Hf Hf Hf O Hf O Hf O O Sc O O O Sc O V O O O O O O Sc Sc V O Sc O O Sc", "tags": "1001101011100111000101100011100111001000000110010111100010001011001111101211211111111112221221112222222121112221222121212221111122212112222111221111111111111111111111", "positions_angstrom": [[4.94, 0.962, 13.398], [8.084, 5.656, 6.487], [2.458, 1.23, 7.683], [1.827, 0.425, 11.74], [4.051, 6.038, 9.808], [4.621, 7.228, 5.392], [2.352, 2.74, 9.76], [8.967, 0.831, 7.071], [3.707, 6.488, 12.403], [5.902, 0.637, 11.202], [2.77, 3.041, 11.269], [7.81, 8.662, 6.688], [7.625, 8.585, 8.321], [8.6, 7.147, 10.472], [3.008, 6.013, 11.053], [7.019, 9.424, 9.538], [8.011, 5.58, 8.115], [2.859, 3.557, 5.654], [8.404, 7.239, 6.16], [7.31, 7.328, 11.476], [5.014, 1.647, 7.13], [7.594, 7.821, 12.999], [8.614, 4.658, 12.932], [6.356, 9.006, 6.056], [0.539, 3.223, 7.851], [4.599, 8.04, 7.855], [5.793, 2.285, 10.97], [8.834, 4.611, 10.302], [6.395, 8.451, 10.684], [5.016, 5.669, 5.806], [3.93, 6.607, 8.282], [7.256, 10.13, 14.089], [1.239, 7.377, 9.111], [2.353, 4.579, 11.487], [9.648, 1.973, 6.122], [4.716, 5.544, 7.384], [0.547, 0.171, 10.802], [10.43, 6.488, 8.839], [6.643, 5.344, 5.722], [5.637, 10.237, 8.645], [2.336, 6.854, 8.039], [2.965, 3.714, 7.265], [6.07, 1.26, 8.277], [6.979, 3.136, 11.618], [4.68, 10.47, 12.113], [10.417, 3.417, 6.333], [4.815, 8.59, 6.326], [8.244, 8.821, 14.129], [9.85, 0.458, 8.366], [8.578, 9.876, 10.16], [8.411, 8.345, 15.726], [3.332, 0.206, 11.182], [1.816, 7.063, 10.627], [3.967, 4.629, 5.059], [7.546, 1.38, 7.629], [0.984, 8.976, 8.931], [6.19, 0.828, 14.434], [3.644, 0.997, 6.541], [3.87, 9.921, 6.111], [9.304, 4.615, 6.102], [4.363, 2.876, 11.47], [1.226, 3.705, 5.35], [8.975, 5.963, 9.394], [7.801, 4.543, 11.578], [8.76, 9.914, 6.283], [3.258, 1.998, 5.294], [10.19, 9.997, 9.582], [4.485, 9.024, 12.726], [5.932, 2.413, 9.381], [6.728, 5.804, 11.505], [2.964, 0.106, 17.755], [2.073, 2.758, 8.218], [6.731, 2.846, 18.615], [3.254, 9.129, 22.119], [8.637, 3.827, 18.705], [1.661, 6.062, 16.471], [1.502, 8.015, 22.405], [1.902, 3.231, 16.524], [1.51, 10.373, 19.915], [3.257, 2.416, 18.467], [1.879, 2.011, 12.196], [2.864, 4.902, 19.211], [8.376, 0.083, 19.515], [4.928, 2.556, 20.352], [3.353, 0.938, 19.809], [3.459, 6.704, 19.823], [9.755, 5.509, 15.424], [10.253, 0.102, 23.508], [8.501, 4.2, 23.934], [5.0, 4.199, 23.941], [5.288, 5.651, 19.45], [8.504, 1.394, 23.883], [1.504, 9.454, 23.931], [1.467, 7.546, 20.112], [7.989, 0.629, 16.857], [3.126, 7.763, 18.062], [10.252, 9.13, 22.118], [8.501, 9.452, 23.933], [5.002, 6.642, 23.884], [3.254, 5.349, 23.51], [10.249, 1.352, 21.923], [3.254, 0.099, 23.51], [1.499, 6.644, 23.876], [8.123, 5.656, 19.189], [1.498, 1.395, 23.88], [10.272, 1.015, 19.767], [10.104, 6.776, 19.633], [1.4, 2.471, 20.24], [6.752, 0.1, 23.51], [3.255, 3.88, 22.119], [8.5, 2.764, 22.408], [8.625, 2.566, 20.307], [6.748, 3.881, 22.12], [3.254, 1.353, 21.928], [5.003, 9.451, 23.937], [1.529, 3.62, 18.534], [6.747, 6.603, 21.928], [5.336, 0.713, 15.852], [6.75, 9.131, 22.118], [10.134, 7.84, 17.858], [10.252, 6.602, 21.923], [8.501, 8.015, 22.407], [6.751, 5.349, 23.512], [10.422, 7.366, 15.434], [5.146, 0.132, 19.525], [8.49, 9.35, 17.676], [0.004, 4.918, 18.954], [2.963, 7.884, 13.485], [1.505, 4.202, 23.933], [3.253, 6.603, 21.926], [5.006, 1.394, 23.886], [7.054, 2.224, 14.613], [8.503, 6.641, 23.877], [3.459, 1.628, 16.537], [6.716, 7.082, 19.712], [10.253, 3.878, 22.118], [5.002, 8.013, 22.409], [1.504, 2.764, 22.406], [10.253, 5.35, 23.507], [1.323, 6.783, 14.054], [6.696, 1.242, 19.898], [1.284, 8.988, 15.851], [5.001, 2.763, 22.41], [6.751, 1.355, 21.926], [9.864, 8.654, 13.854], [9.712, 1.67, 16.454], [8.579, 7.89, 20.332], [10.25, 3.006, 14.898], [4.867, 3.081, 16.734], [1.01, 4.513, 15.142], [8.342, 3.396, 16.73], [3.264, 6.742, 16.627], [10.237, 2.464, 18.272], [4.951, 7.966, 20.358], [10.388, 10.492, 17.839], [4.32, 5.576, 16.965], [10.073, 0.46, 14.852], [1.734, 9.815, 12.996], [4.768, 3.89, 18.658], [6.631, 2.201, 16.645], [1.022, 10.228, 14.658], [6.941, 8.308, 18.213], [8.558, 3.923, 14.691], [3.812, 7.611, 15.226], [2.169, 0.884, 15.089], [1.51, 9.262, 18.181]]}, "structure_after_r2SCAN": {"cell_angstrom": [10.5, 10.5, 29.0], "elements": "O Si O Si O O O Si O O Si Si O O Si Si O Si O Si O O O O O O Si O O Si Si O Si O O O O O O O O O Si O Si Si Si Si O O O O O O O O Si Si O O O O Si Si O O Si O O O O Si O O Hf O Hf O O O O O O O Hf Hf O Hf O O O O O O O O O O O Hf O Hf O O O Hf Hf O Hf O Hf O O O O Hf O O O O O Hf Hf Hf O Hf O Hf O O O O O Hf Hf O Hf Hf Hf O Hf O Hf O O Sc O O O Sc O V O O O O O O Sc Sc V O Sc O O Sc", "tags": "1001101011100111000101100011100111001000000110010111100010001011001111101211211111111112221221112222222121112221222121212221111122212112222111221111111111111111111111", "positions_angstrom": [[4.93, 1.149, 13.478], [8.084, 5.656, 6.487], [2.458, 1.23, 7.683], [1.823, 0.512, 11.778], [4.056, 6.098, 9.834], [4.621, 7.228, 5.392], [2.339, 2.799, 9.76], [8.967, 0.831, 7.071], [3.626, 6.652, 12.45], [5.902, 0.732, 11.282], [2.758, 3.12, 11.264], [7.81, 8.662, 6.688], [7.625, 8.585, 8.321], [8.623, 7.206, 10.495], [3.009, 6.104, 11.084], [7.038, 9.441, 9.535], [8.011, 5.58, 8.115], [2.859, 3.557, 5.654], [8.404, 7.239, 6.16], [7.377, 7.462, 11.552], [5.014, 1.647, 7.13], [7.676, 8.075, 13.045], [8.66, 4.734, 12.956], [6.356, 9.006, 6.056], [0.539, 3.223, 7.851], [4.599, 8.04, 7.855], [5.793, 2.361, 10.974], [8.786, 4.68, 10.333], [6.422, 8.518, 10.721], [5.016, 5.669, 5.806], [3.93, 6.607, 8.282], [7.22, 10.389, 14.207], [1.236, 7.383, 9.103], [2.384, 4.66, 11.515], [9.648, 1.973, 6.122], [4.716, 5.544, 7.384], [0.581, 0.184, 10.806], [10.43, 6.488, 8.839], [6.643, 5.344, 5.722], [5.637, 10.237, 8.645], [2.336, 6.854, 8.039], [2.965, 3.714, 7.265], [6.07, 1.26, 8.277], [6.929, 3.265, 11.641], [4.689, 10.613, 12.221], [10.417, 3.417, 6.333], [4.815, 8.59, 6.326], [8.231, 9.099, 14.231], [9.85, 0.458, 8.366], [8.594, 9.894, 10.156], [8.39, 8.665, 15.853], [3.34, 0.278, 11.263], [1.794, 7.102, 10.624], [3.967, 4.629, 5.059], [7.546, 1.38, 7.629], [0.984, 8.976, 8.931], [6.162, 1.109, 14.544], [3.644, 0.997, 6.541], [3.87, 9.921, 6.111], [9.304, 4.615, 6.102], [4.348, 2.936, 11.445], [1.226, 3.705, 5.35], [8.96, 6.007, 9.404], [7.792, 4.643, 11.634], [8.76, 9.914, 6.283], [3.258, 1.998, 5.294], [10.211, 10.012, 9.587], [4.497, 9.175, 12.86], [5.954, 2.419, 9.383], [6.768, 5.95, 11.653], [2.908, 0.551, 17.924], [2.073, 2.758, 8.218], [6.696, 3.265, 18.722], [3.208, 9.619, 22.271], [8.592, 4.265, 18.811], [1.541, 6.438, 16.659], [1.456, 8.505, 22.557], [1.87, 3.624, 16.643], [1.462, 10.846, 20.088], [3.217, 2.871, 18.6], [1.853, 2.104, 12.187], [2.811, 5.344, 19.396], [8.334, 0.563, 19.657], [4.892, 3.049, 20.499], [3.296, 1.424, 19.971], [3.411, 7.155, 19.968], [9.674, 5.87, 15.512], [10.206, 0.592, 23.66], [8.455, 4.69, 24.086], [4.954, 4.689, 24.093], [5.239, 6.114, 19.553], [8.458, 1.884, 24.035], [1.458, 9.944, 24.084], [1.418, 8.019, 20.26], [7.984, 1.005, 16.971], [3.069, 8.17, 18.183], [10.205, 9.619, 22.27], [8.455, 9.941, 24.086], [4.956, 7.132, 24.036], [3.207, 5.839, 23.662], [10.203, 1.842, 22.075], [3.208, 0.588, 23.662], [1.453, 7.133, 24.029], [8.085, 6.094, 19.344], [1.452, 1.885, 24.032], [10.233, 1.481, 19.925], [10.053, 7.207, 19.797], [1.363, 2.951, 20.384], [6.706, 0.59, 23.662], [3.208, 4.37, 22.271], [8.454, 3.254, 22.56], [8.577, 3.061, 20.452], [6.702, 4.37, 22.272], [3.208, 1.842, 22.08], [4.956, 9.94, 24.089], [1.494, 4.08, 18.658], [6.701, 7.093, 22.08], [5.295, 1.079, 15.96], [6.704, 9.621, 22.27], [10.088, 8.265, 18.022], [10.206, 7.092, 22.076], [8.455, 8.505, 22.56], [6.704, 5.838, 23.664], [10.375, 7.717, 15.611], [5.091, 0.616, 19.707], [8.464, 9.754, 17.836], [-0.047, 5.356, 19.095], [2.914, 8.077, 13.531], [1.459, 4.691, 24.086], [3.207, 7.093, 22.078], [4.959, 1.883, 24.038], [7.027, 2.512, 14.705], [8.457, 7.13, 24.03], [3.414, 2.035, 16.671], [6.67, 7.526, 19.858], [10.207, 4.368, 22.27], [4.956, 8.502, 22.561], [1.458, 3.254, 22.558], [10.207, 5.839, 23.659], [1.275, 7.018, 14.206], [6.653, 1.714, 20.056], [1.251, 9.335, 16.024], [4.955, 3.252, 22.562], [6.704, 1.844, 22.078], [9.866, 8.985, 14.002], [9.718, 2.05, 16.598], [8.537, 8.353, 20.474], [10.237, 3.371, 15.038], [4.843, 3.46, 16.86], [0.956, 4.913, 15.241], [8.301, 3.77, 16.836], [3.16, 7.121, 16.763], [10.2, 2.904, 18.408], [4.906, 8.415, 20.508], [10.361, 10.92, 18.003], [4.198, 5.938, 17.101], [10.11, 0.808, 15.006], [1.718, 10.004, 13.112], [4.736, 4.326, 18.777], [6.603, 2.556, 16.746], [1.035, 10.541, 14.788], [6.892, 8.746, 18.35], [8.524, 4.246, 14.793], [3.708, 7.888, 15.313], [2.212, 1.18, 15.192], [1.473, 9.696, 18.359]]}, "run_times": ["melt and quench of 2 cells with the learned potential PET-MAD, 64 runs (166 atoms): 2,687 to 6,491 s each on 4 vCPUs (AMD EPYC, Intel Xeon).", "r²SCAN relaxation, 128 runs (166 atoms): 112 to 1,077 s each on 16 vCPUs (AMD EPYC, Intel Xeon).", "HSE06 single point, 4 runs (166 atoms): 555 to 1,062 s each on 16 vCPUs (AMD EPYC, Intel Xeon)."]}